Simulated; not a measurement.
{"formula": "CsCoCl3", "space_group": "P6_3/mmc", "property": "electric field gradients and quadrupole couplings", "method": {"name": "r²SCAN+U+rVV10 (U = 2.3 eV on Co)", "program": "dft", "known_error": "In our tests on 74 crystals, none a known magnet or with a U, 83 quadrupole couplings lay typically 10% from the measured ones, but small ones can be far off, and in four salts with nearly degenerate d orbitals Fe's Mössbauer splittings were mostly 1.6 to 3 times too large."}, "notes": ["The gradients are for atoms at rest. Vzz is the tensor's principal value of largest size. A coupling is the size of eQVzz/h, for the isotope's tabulated quadrupole moment Q (Stone, IAEA, INDC(NDS)-0833, 2021).", "The gradients are those of the magnetic state, whose order, uneven filling of the orbitals or slight distortion can give a site a gradient or an asymmetry that the structure's symmetry forbids. Where it makes a site's atoms differ, the largest is given. An NQR line leaves out the hyperfine field of that order, which would split it.", "The remaining notes are on the crystal's structure and ground state.", "In our tests on five chlorides and bromides, the gap in r²SCAN with a U was up to 1.5 eV too narrow.", "r²SCAN+U+rVV10 can choose the wrong magnetic order, or give one to a crystal that really has none."], "caution": "The crystal's structure or ground state is in some doubt; see the notes after the results.", "structure": {"cell": {"a": 7.157, "c": 5.947}, "sites": [["Cs", "2c", "1/3", "2/3", 0.25], ["Co", "2a", 0, 0, 0], ["Cl", "6h", 0.8424, 0.6848, 0.25]], "relaxed_in": "r²SCAN+U+rVV10 (U = 2.3 eV on Co)", "starting_structure": "a measured one from the Crystallography Open Database"}, "values": {"sites": {"Cs": {"Vzz_1e21_V_per_m2": 3.44, "asymmetry": 0.0, "isotope": "133Cs", "quadrupole_coupling_size_MHz": 0.285, "highest_NQR_line_MHz": 0.061}, "Co": {"Vzz_1e21_V_per_m2": 8.51, "asymmetry": 0.0, "isotope": "59Co", "quadrupole_coupling_size_MHz": 86.5, "highest_NQR_line_MHz": 18.5}, "Cl": {"Vzz_1e21_V_per_m2": -8.05, "asymmetry": 0.4, "Vzz_axis": "at right angles to c", "isotope": "35Cl", "quadrupole_coupling_size_MHz": 15.9, "highest_NQR_line_MHz": 8.16}}}, "ground_state": {"method": "r²SCAN+U+rVV10", "program": "dft", "energy_above_hull_meV_per_atom": 0, "magnetic_order": "antiferromagnetic"}, "notes_on_the_results": {"notes": ["By Löwdin's projections, Cl's p orbital along the axis of Vzz holds 1.90 electrons, and the two across it 1.82 each on average. These counts move charge from anions to cations, so they compare only between sites with like neighbours, and to about 0.03 electron. In our tests an imbalance of under 0.2 electron followed the gradient poorly.", "The remaining notes are on the crystal's structure and ground state.", "The electrons with a U may settle in several states, and this is the lowest that a search found in this cell."]}, "run_times": {"this_property": ["r²SCAN+U+rVV10 single point with electric field gradients (20 atoms, 126 k-points, spin-polarised): 31 s on 16 vCPUs (AMD EPYC).", "r²SCAN+U+rVV10 single point (20 atoms, 126 k-points, spin-polarised): 42 s on 16 vCPUs (AMD EPYC).", "Together these used 19 vCPU-minutes."]}}